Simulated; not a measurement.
{"step": "Ru(acac)2(CO)2* → Ru(CH3C(O)CC(CH3)O)(acac)(CO)2* + H*", "covered_by": "acac*, 3 in the cell, or 1.9 a nm²", "abbreviations": {"acac": "acetylacetonate, C5H7O2"}, "face": "RuAl(100)", "about": "Part of a network of reactions for the thermal atomic layer deposition of RuAl on itself. The slab was cut from the crystal at rev-vdW-DF2's lattice (a = 2.993 Å), and is 8.8 Å thick, with its lowest 57% of atoms held and Al outermost. In rev-vdW-DF2 it had the lowest surface energy of 8 endings of 5 low-index faces that aren't polar, each in its smallest cell, at chemical potentials midway between those of the film's equilibria with its two neighbouring solids. In rev-vdW-DF2's tests of this slab with Cl, CO and an adatom, a finer k-mesh than the energies' moved an energy of adsorption by up to 0.02 eV (0.9%), a wider cell (where the site was the same) by 0.02 eV (0.9%), and more held layers by 0.02 eV (1.2%), where the percentages are of those energies' mean size.", "method": "Plane-wave PAW DFT in our DFT code. rev-vdW-DF2 made the structures and vibrations, from starts that learned potentials proposed, and r²SCAN+rVV10, optB88-vdW and RPBE are single points on those structures. optB88-vdW is close kin to rev-vdW-DF2, so their agreement shows little. RPBE has no dispersion, so it binds large fragments too weakly, to the slab and to each other. A star marks what is adsorbed. Energies are electronic, with no zero-point energy unless they say so. PET-MAD ran with D3 dispersion. The slab is Al72Ru54, with its lowest 72 atoms held, in a cell of 1.61 nm² by 27.5 Å, with a dipole correction. Its k-mesh is 2×2 shifted for structures and 3×3 for energies, which are extrapolated from a Gaussian smearing of 0.2 eV. Each energy had a search for lower electronic states. rev-vdW-DF2's also tested for a magnet, and the other methods have spin only where it found one. In a bond or a structure the slab's atoms are marked (s) and the layer's (l), and z is from the slab's highest atom under the layer alone. Atoms count as bonded within 1.22 times the sum of their covalent radii plus 0.1 Å, and hollows of different stacking aren't told apart. Wavenumbers are with the slab held still, so by the reduced mass the stretch of a bond to one of its atoms is too low, by up to about half where that atom is much the lighter. The layer is held still too, so the stretch of a heavy atom's bond to one of its light atoms can be several times too low. The layer's copies are spectators, and whatever the equation names is added to them. Every structure has that same count, which stay whole on the slab but are arranged anew, and its energy is taken against the layer alone, as its own search arranged it, which needn't be the lowest way. What is added can squeeze the spectators into the rest of a small cell, which can cost more than on a wide face at this coverage. Only a metal atom that is added, bare or in a complex, may bond to spectators, and not if one of its ligands is their like. Any other bond to one counts as another species, and so as another step. Whether such a layer would form, or last at a process's temperature, isn't tested here. Each reactant and product is at its lowest found, in a cell of its own with the whole layer. But Ru(acac)2(CO)2* was sought by landing the free molecule, so a lower form may lie behind a barrier. A path may pass through such a form, and the values still count from the given one.", "the_layer_alone_in_rev-vdW-DF2": {"copies_by_their_bonds": {"O to 1 Al (×2)": 3}}, "search": "The learned potential PET-MAD began 18 scans and 40 guesses with the bonds half made, tried tops in 64 further arrangements of the spectators, and refined the lowest. A further search put DFT's top on the clean face among the spectators. Another search began from a low pose of Ru(acac)2(CO)2* that DFT had relaxed. DFT tried only the lowest few paths, and a lower one may exist. Moves between sites, of the spectators too, are taken to be faster than the step.", "known_errors": ["Against 15 barriers of small molecules on Ru, Rh, Ir and NiAl, derived from measurements (three are those of functionals that match molecular beams, one of them RPBE), the mean absolute error was 0.41 eV (46% of the mean size) in rev-vdW-DF2, 0.50 (55%) in r²SCAN+rVV10, 0.35 (39%) in optB88-vdW and 0.16 (18%) in RPBE. On average rev-vdW-DF2 put the 7 from the gas 0.56 eV (77%) too low, the 5 splittings on the surface 0.29 eV (31%) too low and the 3 recombinations 0.28 eV (22%) too high. In rev-vdW-DF2, 29 differences between them of over 0.2 eV (0.87 on average) were 58% off, and 86% had the right sign. So rev-vdW-DF2 missed our pass mark (0.2 eV and 25%, with differences under 50% off and 85% right in sign). RPBE met it. Trends between faces are barely tested. No measured case had a halogen, a precursor or a large ligand, or was on Mo or a silicide.", "In all 26 whole reactions that were checked against tabulated enthalpies (of metal halides, carbonyls and RuO₄), all four methods put the way from the gaseous precursor to the film too far uphill, by a mean 1.6 to 1.9 eV a molecule (47% to 57% of the mean size). Their spread doesn't show this error, and how it's shared among the steps is unknown.", "That check is of clean faces. Among spectators only two values were checked, water's binding among O on Ru and CO's barrier to burning among O on Rh (with 0.44 of a layer, against the measured 0.5), and the mean absolute error was 0.18 eV (20% of the mean size) in rev-vdW-DF2, 0.33 (37%) in r²SCAN+rVV10, 0.18 (21%) in optB88-vdW and 0.27 (30%) in RPBE. These are too few for a pass.", "A lower arrangement may exist. A fragment that is no step's reactant has seldom had such a start.", "Of 161 random states and tops on covered faces, a search twice as long from another seed found one lower by over 0.1 eV for 29 (18%), by 1.12 eV at most, and only a higher one for 25. It found one for 1 of the 2 that had none.", "In 14 random cases with no spin in the narrower cells, VASP's r²SCAN+rVV10 gave the saddles' heights over their two ends within 0.008 eV of this program's on average (1.0% of their mean size), and 0.04 eV at worst."], "outcome": "The top is a saddle that was converged on DFT's forces, with a negative curvature along its mode. DFT relaxations from its two sides gave the structures before and after it. Those could stop at 0.05 eV/Å, so either may be a shelf and no true minimum.", "top_above_the_reactants_eV": {"covered": {"rev-vdW-DF2": 0.64, "r²SCAN+rVV10": 0.54, "optB88-vdW": 0.72, "RPBE": 0.8, "range": "0.26 eV, 39% of their mean size (0.18 eV without RPBE)"}, "clean": {"rev-vdW-DF2": 1.28, "r²SCAN+rVV10": 1.38, "optB88-vdW": 1.5, "RPBE": 1.65}}, "top_above_the_free_molecule_eV": {"covered": {"rev-vdW-DF2": -3.22, "r²SCAN+rVV10": -3.25, "optB88-vdW": -3.64, "RPBE": 0.55, "range": "4.19 eV, 157% of their mean size (0.42 eV without RPBE)", "signs": "differ, but only by RPBE's"}, "clean": {"rev-vdW-DF2": -3.23, "r²SCAN+rVV10": -3.08, "optB88-vdW": -3.36, "RPBE": -0.55}}, "rise_of_the_top_from_the_clean_face_eV": {"rev-vdW-DF2": 0.01, "r²SCAN+rVV10": -0.18, "optB88-vdW": -0.28, "RPBE": 1.1, "range": "1.38 eV, 352% of their mean size (0.29 eV without RPBE)", "signs": "differ, but only by RPBE's"}, "rates": {"about": "By transition-state theory, at kT/h over the highest in free energy of the top and the two sides, with no tunnelling, diffusion or count of equivalent paths. Where two fragments meet, a constant is per site, and is to be multiplied by both coverages. The adsorbate's atoms vibrate harmonically on a rigid slab, with imaginary modes and those under 50 cm⁻¹ raised to that, which understates the entropy of what is loosely bound. They leave out the layer's own vibrations and the entropy of its arrangements. The products apart have no energy here, so no rise to them is counted.", "°C": [200, 300, 400], "forward": {"rev-vdW-DF2_zero_point_change_to_the_top_eV": -0.2, "rev-vdW-DF2_prefactor_over_the_top_at_300_°C_per_s": "1.6e+12", "log10_rate_constant_per_s": {"rev-vdW-DF2": [7.4, 8.3, 8.9], "r²SCAN+rVV10": [8.5, 9.2, 9.7], "optB88-vdW": [6.7, 7.7, 8.4], "RPBE": [5.8, 6.9, 7.8], "range": [2.7, 2.3, 1.9], "range_without_RPBE": [1.8, 1.5, 1.3]}}, "from_the_gas": {"about": "Of an ideal gas that is trapped at every collision, and then either leaves or takes this step, on 15 sites a nm². It assumes a free way to where the path begins, which may be a ready hole in the layer, so the real chance may be orders of magnitude lower.", "collisions_per_site_and_s_at_10_Pa": [4300.0, 3900.0, 3600.0], "log10_chance_per_collision_if_the_way_in_is_free": {"rev-vdW-DF2": [0.0, 0.0, 0.0], "r²SCAN+rVV10": [0.0, 0.0, 0.0], "optB88-vdW": [0.0, 0.0, 0.0], "RPBE": [-13.0, -12.4, -11.9], "range": [13.0, 12.4, 11.9], "range_without_RPBE": [0.0, 0.0, 0.0]}}}, "in_rev-vdW-DF2": {"apart": {"Ru(acac)2(CO)2*": "O to 1 Al (×4); C to 1 Al"}, "along_the_path": {"before": {"eV_against_the_top_on_the_structures_mesh": -0.57, "parting_C22–H23_Å": 1.11, "bonded": "O to 1 Al (×4); C to 1 Al (×2)"}, "top": {"eV_against_the_top_on_the_structures_mesh": 0.0, "parting_C22–H23_Å": 1.57, "bonded": "O to 1 Al (×4); C to 1 Al (×2); H to 1 Al and 1 Ru"}, "after": {"eV_against_the_top_on_the_structures_mesh": -0.29, "parting_C22–H23_Å": 2.26, "bonded": "O to 1 Al (×4); C to 1 Al (×2); H to 1 Ru"}}, "at_the_top": {"bonds_to_the_slab_Å": {"O7–Al(s)": [1.87], "C8–Al(s)": [2.29], "O15–Al(s)": [1.87], "O21–Al(s)": [1.83], "C22–Al(s)": [2.07], "H23–Ru(s)": [1.91], "H23–Al(s)": [1.95], "O29–Al(s)": [1.86]}, "own_bonds_Å": {"Ru1–C6": 2.13, "C2–C6": 1.5, "Ru1–O7": 2.24, "C6–O7": 1.43, "C6–C8": 1.49, "C8–C10": 1.41, "C10–C11": 1.49, "C10–O15": 1.31, "C16–C20": 1.5, "C20–O21": 1.32, "C20–C22": 1.4, "Ru1–C24": 2.15, "C22–C24": 1.5, "C24–C25": 1.51, "Ru1–O29": 2.22, "C24–O29": 1.44, "Ru1–C30": 1.83, "C30–O31": 1.17, "Ru1–C32": 1.83, "C32–O33": 1.17}, "bader_charge_e": -3.9, "bader_charges_e": {"Ru1": 0.9, "C2": 0.04, "C6": 0.34, "O7": -1.26, "C8": -0.42, "C10": 0.69, "C11": 0.01, "O15": -1.32, "C16": 0.01, "C20": 0.63, "O21": -1.33, "C22": -0.61, "C24": 0.31, "C25": 0.03, "O29": -1.26, "C30": 0.85, "O31": -1.14, "C32": 0.84, "O33": -1.14}, "work_function_eV": {"the_layer_alone": 2.74, "with_it": 3.67}, "wavenumbers_cm-1": "1149i 49 57 69 95 100 109 112 119 132 137 141 156 160 165 168 189 205 220 230 236 239 246 256 264 268 280 332 344 362 377 404 447 465 473 484 506 508 515 546 550 557 573 575 589 600 616 643 751 781 848 859 868 929 970 974 988 993 999 1003 1007 1014 1062 1076 1086 1175 1220 1273 1301 1325 1329 1331 1340 1371 1375 1399 1406 1410 1413 1414 1416 1425 1446 1469 1874 1943 2765 2810 2823 2924 2945 2972 2983 2990 2996 3017 3027 3045 3053", "to_the_nearest_spectators_Å": ["H4–H(l) 2.26", "H28–H(l) 2.28", "C32–H(l) 2.68"], "structure_Å": "Ru1 0.00 0.00 3.54; C2 -0.68 -3.15 3.36; H3 -0.88 -3.95 2.61; H4 -0.02 -3.57 4.14; H5 -1.63 -2.88 3.84; C6 -0.05 -1.96 2.70; O7 -0.99 -1.20 1.92; C8 1.23 -2.09 1.96; H9 1.22 -1.32 1.16; C10 2.55 -2.12 2.46; C11 2.95 -2.63 3.81; H12 3.63 -1.89 4.27; H13 3.52 -3.57 3.70; H14 2.08 -2.78 4.46; O15 3.51 -1.63 1.73; C16 -2.81 2.19 3.85; H17 -1.93 2.36 4.47; H18 -3.47 3.08 3.89; H19 -3.40 1.36 4.25; C20 -2.46 1.97 2.40; O21 -3.48 1.58 1.67; C22 -1.20 2.20 1.84; H23 -1.15 1.29 0.57; C24 0.05 1.94 2.63; C25 0.75 3.11 3.28; H26 1.69 2.80 3.74; H27 0.97 3.89 2.52; H28 0.11 3.57 4.05; O29 0.99 1.13 1.90; C30 -1.16 -0.28 4.92; O31 -1.84 -0.48 5.85; C32 1.19 0.24 4.90; O33 1.89 0.40 5.83; Al(s) -1.10 -1.13 0.06; Al(s) 1.10 -3.21 -0.04; Al(s) 3.30 -1.16 -0.07; Al(s) -3.29 1.09 -0.08; Al(s) -1.09 3.15 0.00; Ru(s) -1.06 0.97 -1.32; Al(s) 1.11 1.04 0.05; H(l) 1.68 -5.00 3.70; H(l) -1.81 4.74 3.71; H(l) 3.29 0.79 3.34"}}, "doubts": ["The barrier to getting through the layer from the gas has no estimate here, and may be what limits this step.", "Some of these results are doubtful; see the notes after them."], "notes_on_the_results": {"doubts": ["In rev-vdW-DF2 1 of 6 starts of Ru(acac)2(CO)2* didn't stay as they were. The lowest of those bonded to a spectator, or changed or pushed off one, 0.05 eV above the given state."]}, "run_times": ["a search for a fragment's layers with the learned potential PET-MAD (266 atoms): 10,473 s on 16 vCPUs (AMD EPYC).", "anneals by molecular dynamics, and relaxations with a learned potential, and not DFT (168 atoms): 122 s on one shared H100.", "relaxations with a learned potential, and not DFT (168 atoms): 2 s on one shared H100.", "rev-vdW-DF2 relaxation of a slab in our DFT code, 4 runs (168 atoms): 309 to 444 s each on 16 vCPUs (AMD EPYC).", "rev-vdW-DF2 single point on a slab in our DFT code, with a search for lower electronic states, 3 runs (168 atoms): 58 to 954 s each on 16 vCPUs (AMD EPYC).", "a search for a fragment's poses with the learned potential PET-MAD (159 atoms): 1,944 s on 16 vCPUs (AMD EPYC).", "a search for a step's saddles with the learned potential PET-MAD, 4 runs (159 to 201 atoms): 2,685 to 4,029 s each on 16 vCPUs (AMD EPYC, Intel Xeon).", "a search for a fragment's poses among spectators with the learned potential PET-MAD (201 atoms): 1,079 s on 16 vCPUs (AMD EPYC).", "rev-vdW-DF2 search for a saddle and its ends in our DFT code, with the learned potential PET-MAD choosing the steps, 3 runs (201 atoms): 1,168 to 3,126 s each on 16 vCPUs (AMD EPYC, Intel Xeon).", "r²SCAN+rVV10 single point on a slab in our DFT code, with a search for lower electronic states (168 atoms): 657 s on 16 vCPUs (Intel Xeon).", "optB88-vdW single point on a slab in our DFT code, with a search for lower electronic states (168 atoms): 128 s on 16 vCPUs (Intel Xeon).", "RPBE single point on a slab in our DFT code, with a search for lower electronic states (168 atoms): 115 s on 16 vCPUs (Intel Xeon).", "rev-vdW-DF2 single point on a slab in our DFT code, with a search for lower electronic states (201 atoms): 372 s on 32 vCPUs (Intel Xeon).", "r²SCAN+rVV10 single point on a slab in our DFT code, with a search for lower electronic states (201 atoms): 403 s on 32 vCPUs (Intel Xeon).", "optB88-vdW single point on a slab in our DFT code, with a search for lower electronic states (201 atoms): 64 s on 32 vCPUs (AMD EPYC).", "RPBE single point on a slab in our DFT code, with a search for lower electronic states (201 atoms): 147 s on 32 vCPUs (Intel Xeon).", "rev-vdW-DF2 force constants of an adsorbate by finite differences in our DFT code, 6 runs (201 atoms): 1,354 to 2,624 s each on 16 vCPUs (Intel Xeon)."]}